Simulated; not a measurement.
{"formula": "Fe2NiB", "space_group": "Pnma", "property": "magnetic moments under pressure", "method": {"name": "r²SCAN, from cells of slightly less and more volume with the shape and atoms relaxed, at 0 K", "program": "dft", "known_error": "In our tests of r²SCAN on three strongly magnetic metals, the net moment's fall with pressure was within 12% of the measured one in two of them, but three times too small in YFe₂, and in 29 crystals whose d ln m/d ln V was 1 or more, another meta-GGA found no magnetic order in half, and typically differed by a factor of two in the rest."}, "notes": ["The remaining notes are on the crystal's structure and ground state.", "A real form can lie above another if it is made at high pressure or temperature. DFT can also misrank two forms, as r²SCAN puts rutile above anatase, and hcp Co above bcc.", "r²SCAN puts the magnetic metals Cr, Fe and Co too low in energy beside many of their compounds, so one that has been made can seem unstable, most of all where that element is among its competing phases.", "r²SCAN can give a metal moments that are too large, or that the real one lacks, and can choose the wrong order."], "structure": {"cell": {"a": 5.316, "b": 6.586, "c": 4.466}, "sites": [["Fe", "8d", 0.1766, 0.0607, 0.1543], ["Ni", "4c", 0.0257, 0.25, 0.6296], ["B", "4c", 0.3733, 0.25, 0.4585]], "relaxed_in": "r²SCAN", "starting_structure": "a calculated one from the Materials Project"}, "values": {"log_moment_slope_with_log_volume": 0.87, "hydrostatic_bulk_modulus_GPa": 201}, "ground_state": {"method": "r²SCAN", "program": "dft", "energy_above_hull_meV_per_atom": 72, "magnetic_order": "ferromagnetic"}, "notes_on_the_results": {"notes": ["With 2% less and more volume (steps of 0.02 in ln V), and the shape and atoms relaxed, in the same magnetic order, the pressure changes by +4.22 and −3.82 GPa, which is a bulk modulus of 201 GPa. Each 1% of volume changes a by 0.22%, b by 0.31% and c by 0.47%.", "The integral of the spin density's size, which is 1.53 μB per atom, changes by −1.74% when squeezed and by +1.73% when stretched, so d ln m/d ln V is 0.87. The net moment changes by −0.083 and +0.085 μB per formula unit.", "The remaining notes are on the crystal's structure and ground state.", "Another structure of this formula, one from the Materials Project in space group I-4, lies 11 meV per atom below the crystal."]}, "run_times": {"this_property": ["r²SCAN relaxation in a fixed cell, 6 runs (16 atoms, 560 k-points, spin-polarised): from 31 s (2 steps) to 70 s (4 steps) on 16 vCPUs (AMD EPYC), summing to 4.4 min."]}}